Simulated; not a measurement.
{"film": "amorphous SiO₂ with one OH group to six Si", "guest": "Nb", "charge": "+1", "method": "Plane-wave PAW DFT in our DFT code, at Γ, in fixed periodic cells with one added atom of the guest. Many starts were proposed by a learned potential, and r²SCAN found every structure here, with a cutoff of 330 eV, coarse grids and a held total spin. Energies are single points at those structures, with a free spin and the program's search for lower electronic states, in r²SCAN, r²SCAN+rVV10 and PBEsol at 570 eV, and in HSE06 and DD-PBE0 at 510 eV. (The cutoffs are smooth, and the program's warnings quote their upper ends, 10% higher.) Another method may prefer another site, spin or path than r²SCAN's. DD-PBE0 is PBE0 with 1/ε∞ of exact exchange, here 0.47. A full shell with a wide gap was tested for a magnetic state only in r²SCAN. There is no spin–orbit coupling, and no thermal or zero-point term. A cell's highest filled and lowest empty Kohn–Sham levels are given where they lie at the guest, shifted for its images, which can put them outside the gap.", "cells": "The film is modelled by 5 periodic cells, with no surface, which were chosen from 12 for a low energy and a wide gap. Each was built from chosen groups, with no dangling bond, by Wooten, Winer and Weaire's bond switching on our own rough springs, at a chosen 2.15 g/cm³, so its chemistry is assumed, and a deposited film has more defects. The learned potential PET-MAD-S 1.6 then relaxed each, with or without a brief anneal, and kept whichever of 60 or more local disturbances lowered it, and r²SCAN+rVV10 relaxed it to zero stress. This record uses 3 of them.", "check_against_measurements": "This film and charge haven't been checked. In the method's main check, which it missed, singly charged ions' barriers in SiO₂ and As₂Se₃ were about a quarter too low. Six looser comparisons were from 56% too low to 31% too high, and four disputed or doubtful measurements were missed by factors of 2 to 9.", "known_errors": "Cells' barriers scatter by a median 21% of their mean. A missed chain leaves a barrier too high, and a missed site too low. Searched twice as hard from another seed, 11 barriers under 2.8 eV moved by a mean of 7% (37% at worst). Higher ones are usually too high: 11 moved by a mean of 12% (39% at worst), mostly downwards. The RPA, at r²SCAN's structures, differed from 113 full shells' barriers by a mean of 4%, and VASP's r²SCAN from 14 barriers by 1%. In cells four times as large, 9 barriers at charge +1 moved by a mean of 1.4%, and 3 other saddles weren't found again. Real films have rarer and deeper traps, and other defects, than a few small cells do.", "film_alone": {"atoms_in_a_cell": {"Si": 36, "O": 75, "H": 6}, "density_g_per_cm3": 2.2, "r²SCAN_permittivity_at_Γ_as_a_median_of_three_cells": {"static": 3.94, "optical": 2.13}, "gap_at_Γ_eV": {"r²SCAN": 6.36, "r²SCAN+rVV10": 6.23, "PBEsol": 5.64, "HSE06": 7.5, "DD-PBE0": 10.59}}, "definitions": "A cell's barrier is the highest top on the lowest chain of hops found that takes the guest from its lowest site to a site at least 10 Å away, and counts from the lowest site. The search, in r²SCAN, pulled the guest from the low sites in many directions, ran elastic bands between some of them, converged the saddles that mattered, and relaxed to both sides of each. The other methods were run only at the first site and r²SCAN's one or two highest tops, so they can miss their own highest. It's that atom's own barrier, with no field and no other defect. The charge is the whole cell's, and the barrier has no correction for its images. The film's strain energy is that of its atoms as they stand, with the guest taken away, over the untouched film. Its lasting change compares the last site with the first, each emptied and relaxed. Two of the film's atoms count as bonded up to 0.33 Å over their covalent radii's sum, unless both are Si, Ge, B or P and they share two or more N, O or C neighbours. A bond is listed as broken or made only if their distance also changes by over 0.5 Å, and a metal's contacts with metals, Si or Ge aren't listed.", "this_charge's_mean_energy_over_the_stablest_at_mid-gap_eV": {"r²SCAN": 0.0, "HSE06": 0.0}, "methods_spread_percent_of_r²SCAN's": 13, "methods_agree_on_the_cells'_order": false, "by_cell": {"cell 2": {"search": "11 paths that a learned potential proposed, 233 pulls (70 of them drawing together atoms of the film that had lost a bond) and 1 bands met 200 sites and 35 converged saddles, in 14,693 force calls, of which the last 7,608 gained little or nothing.", "r²SCAN": {"first_site": {"film's_bonds_changed": {"broken": {"Si–O": 1, "O–H": 2}, "made": {"Si–H": 1}}, "guest's_Bader_charge_e": 2.55, "cell's_moment_μB": 0, "lowest_empty_level": {"over_the_film's_valence_edge_eV": 3.42, "share_on_the_guest": 0.64}, "film's_strain_energy_eV": 12.82}, "highest_top": {"distance_from_the_lowest_site_Å": 8.1, "film's_bonds_changed_since_then": "none", "neighbours_Å": "O 1.68, H 1.72, O 2.07, O 2.34, O 2.40, O 2.66", "guest's_Bader_charge_e": 2.4, "cell's_moment_μB": 0, "lowest_empty_level": {"over_the_film's_valence_edge_eV": 2.28, "share_on_the_guest": 0.64}, "film's_strain_energy_eV": 14.28}, "hops": [{"top_eV": 2.97, "top_is": "the highest point of a pull or a band, as no saddle converged", "neighbours_at_the_top_Å": "O 1.67, H 1.71, O 1.91, O 2.45, O 2.54, O 2.84", "next_site_eV": 1.35, "guest_moves_Å": 3.1, "film's_largest_move_Å": 5.6, "lesser_sites_passed": 1}, {"top_eV": 4.55, "neighbours_at_the_top_Å": "H 1.65, O 1.69, O 2.13, O 2.17, O 2.49", "next_site_eV": 1.91, "neighbours_there_Å": "O 1.69, H 1.79, O 2.04, O 2.18, O 2.26, O 2.30, O 2.46", "guest_moves_Å": 3.1, "film's_largest_move_Å": 5.9, "lesser_sites_passed": 1}, {"top_eV": 4.42, "top_is": "the highest point of a pull or a band, as no saddle converged", "next_site_eV": 2.75, "neighbours_there_Å": "O 1.67, H 1.72, O 2.11, O 2.19, O 2.33, O 2.43", "guest_moves_Å": 2.9, "film's_largest_move_Å": 3.0, "lesser_sites_passed": 1}, {"top_eV": 4.04, "neighbours_at_the_top_Å": "O 1.67, H 1.68, O 2.20, O 2.28, O 2.42, O 2.62", "next_site_eV": 3.23, "neighbours_there_Å": "O 1.68, H 1.72, O 2.21, O 2.28, O 2.31, O 2.33", "guest_moves_Å": 1.0, "film's_largest_move_Å": 2.4}, {"top_eV": 5.09, "top_is": "the highest point of a pull or a band, as no saddle converged", "neighbours_at_the_top_Å": "O 1.68, H 1.72, O 2.07, O 2.34, O 2.40, O 2.66", "next_site_eV": 3.7, "guest_moves_Å": 2.6, "film's_largest_move_Å": 3.7}, {"top_eV": 4.32, "next_site_eV": 1.86, "guest_moves_Å": 3.4, "film's_largest_move_Å": 4.2, "lesser_sites_passed": 2}], "film's_bonds_changed_at_the_end": {"broken": {"O–H": 1}, "made": {"O–H": 1}}, "lasting_change_in_the_film_eV": 0.49}}, "cell 3": {"search": "7 paths that a learned potential proposed, 698 pulls (122 of them drawing together atoms of the film that had lost a bond) and 24 bands met 438 sites and 35 converged saddles, in 32,305 force calls, of which the last 3,242 gained little or nothing.", "r²SCAN": {"lowest_site": {"film's_bonds_changed": {"broken": {"Si–O": 1, "O–H": 2}, "made": {"Si–O": 1, "H–H": 1}}, "neighbours_Å": "O 1.92, O 1.94, H 2.03, O 2.30, O 2.33", "guest's_Bader_charge_e": 2.05, "cell's_moment_μB": 2.0, "guest's_Hirshfeld_moment_μB": 1.56, "highest_filled_level": {"over_the_film's_valence_edge_eV": 2.2, "share_on_the_guest": 0.61}, "lowest_empty_level": {"over_the_film's_valence_edge_eV": 3.78, "share_on_the_guest": 0.69}, "film's_strain_energy_eV": 7.2}, "highest_top": {"distance_from_the_lowest_site_Å": 9.7, "film's_bonds_changed_since_then": {"broken": {"Si–O": 2, "H–H": 1}, "made": {"Si–O": 2, "O–H": 2}}, "neighbours_Å": "H 1.72, O 2.13, O 2.17, O 2.49, O 2.65, O 2.73", "guest's_Bader_charge_e": 1.86, "cell's_moment_μB": 2.0, "guest's_Hirshfeld_moment_μB": 1.78, "highest_filled_level": {"over_the_film's_valence_edge_eV": 1.25, "share_on_the_guest": 0.75}, "lowest_empty_level": {"over_the_film's_valence_edge_eV": 2.67, "share_on_the_guest": 0.68}, "film's_strain_energy_eV": 8.07, "atoms_within_3.6_Å_of_the_guest_xyz": "H -1.29 1.02 0.52; O 0.96 1.09 -1.55; O -0.15 -2.03 0.76; O 0.47 -0.26 2.43; O 1.78 1.81 0.77; O -1.21 0.23 -2.44; Si 0.35 -1.88 2.39; Si 1.92 2.28 -0.79; Si -0.05 1.23 -2.96; O 3.28 -0.77 0.65"}, "hops": [{"top_eV": 3.96, "next_site_eV": 0.31, "neighbours_there_Å": "O 1.94, O 1.94, H 1.96, H 1.98, O 2.26, O 2.42, O 2.52", "guest_moves_Å": 3.7, "film's_largest_move_Å": 4.2, "lesser_sites_passed": 5}, {"top_eV": 3.01, "top_is": "the highest point of a pull or a band, as no saddle converged", "neighbours_at_the_top_Å": "H 1.69, O 2.16, O 2.22, O 2.26, O 2.74", "next_site_eV": 1.05, "guest_moves_Å": 0.7, "film's_largest_move_Å": 3.0, "lesser_sites_passed": 8}, {"top_eV": 3.4, "top_is": "the highest point of a pull or a band, as no saddle converged", "neighbours_at_the_top_Å": "H 1.67, O 2.08, O 2.38, O 2.46", "next_site_eV": 1.42, "guest_moves_Å": 4.1, "film's_largest_move_Å": 5.1, "lesser_sites_passed": 4}, {"top_eV": 3.95, "top_is": "the highest point of a pull or a band, as no saddle converged", "neighbours_at_the_top_Å": "H 1.68, O 2.15, O 2.16, O 2.29", "next_site_eV": 1.67, "neighbours_there_Å": "H 1.75, O 1.94, O 2.25, O 2.25, O 2.33", "guest_moves_Å": 7.7, "film's_largest_move_Å": 4.7, "lesser_sites_passed": 9}, {"top_eV": 3.69, "top_is": "the highest point of a pull or a band, as no saddle converged", "neighbours_at_the_top_Å": "H 1.79, O 2.14, O 2.25, O 2.33, O 2.48, O 2.78", "next_site_eV": 1.59, "guest_moves_Å": 1.9, "film's_largest_move_Å": 3.1, "lesser_sites_passed": 3}, {"top_eV": 4.03, "neighbours_at_the_top_Å": "H 1.72, O 2.13, O 2.17, O 2.49, O 2.65, O 2.73", "next_site_eV": 3.61, "guest_moves_Å": 3.4, "film's_largest_move_Å": 1.4, "lesser_sites_passed": 4}], "film's_bonds_changed_at_the_end": {"broken": {"Si–O": 2, "H–H": 1}, "made": {"Si–O": 2, "O–H": 2}}, "lasting_change_in_the_film_eV": -2.6}}}, "doubts": ["Some of these results are doubtful; see the notes after them."], "notes_on_the_results": {"doubts": ["The highest top in cell 1 is the highest point of a pull or a band, as no saddle converged, so it's rough.", "In cell 1 the guest leaves the film damaged, so a lower way probably exists, which may be a collective one.", "The highest top in cell 2 is the highest point of a pull or a band, as no saddle converged, so it's rough.", "In cell 2 the guest leaves the film damaged, so a lower way probably exists, which may be a collective one."]}, "run_times": ["further relaxations at one charge, in r²SCAN at the searches' cutoff, in our DFT code, 3 runs (118 atoms): 112 to 176 s each on one H100.", "a stretch of the search for hops, in r²SCAN at the searches' cutoff, in our DFT code, 14 runs (118 atoms): 209 to 4,239 s each on one H100.", "searches for saddles and their ends with a learned potential, and not DFT, 8 runs (118 atoms): 603 to 953 s each on one shared H100.", "saddles from proposed paths, in r²SCAN at the searches' cutoff, in our DFT code, 4 runs (118 atoms): 271 to 634 s each on one H100.", "bands that could complete a lower chain, in r²SCAN at the searches' cutoff, in our DFT code, 4 runs (118 atoms): 43 to 105 s each on one H100.", "single points in r²SCAN, with the search for lower states, in our DFT code, 13 runs (117 to 118 atoms): 126 to 1,417 s each on 8 vCPUs (AMD EPYC 9755).", "single points in r²SCAN, then r²SCAN+rVV10, then PBEsol, with the search for lower states, in our DFT code, 7 runs (118 atoms): 282 to 420 s each on 8 vCPUs (AMD EPYC 9755).", "single points in HSE06, then DD-PBE0, with the search for lower states, in our DFT code, 7 runs (118 atoms): 37 to 46 s each on one H100.", "relaxations of the film with the guest taken out, in r²SCAN at the searches' cutoff, in our DFT code, 4 runs (117 atoms): 577 to 1,297 s each on 4 vCPUs (AMD EPYC 9755)."]}